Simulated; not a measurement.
{"formula": "TiTa5W2", "space_group": "I4/mmm", "property": "electric field gradients and quadrupole couplings", "method": {"name": "r²SCAN", "program": "dft", "known_error": "In our tests on 74 crystals, 83 quadrupole couplings of various elements lay typically 10% from the measured ones, and within 25% four times in five, though small ones can be far off."}, "notes": ["The gradients are for atoms at rest. Vzz is the tensor's principal value of largest size. A coupling is the size of eQVzz/h, for the isotope's tabulated quadrupole moment Q (Stone, IAEA, INDC(NDS)-0833, 2021). A site's number counts its element's sites in the structure's order.", "Spin–orbit coupling is left out, which can move the gradients at and beside Ta and W. In our tests it moved some heavy elements' by next to nothing, and Bi's in Bi₂Se₃ by over half.", "We haven't compared a gradient at W with measurement, so the known error doesn't cover it."], "caution": "Some of these results are doubtful; see the notes after them.", "structure": {"cell": {"a": 4.586, "c": 13.183}, "sites": [["Ti", "2a", 0, 0, 0], ["Ta", "2b", 0, 0, 0.5], ["Ta", "8g", 0, 0.5, 0.1304], ["W", "4e", 0, 0, 0.249]], "relaxed_in": "r²SCAN", "starting_structure": "a calculated one from the Alexandria database"}, "values": {"sites": {"Ti": {"Vzz_1e21_V_per_m2": 0.38, "asymmetry": 0.0, "Vzz_axis": "along c", "isotope": "49Ti", "quadrupole_coupling_size_MHz": 2.3, "highest_NQR_line_MHz": 0.492}, "Ta1": {"Vzz_1e21_V_per_m2": 2.9, "asymmetry": 0.0, "isotope": "181Ta", "quadrupole_coupling_size_MHz": 222, "highest_NQR_line_MHz": 47.6}, "Ta2": {"Vzz_1e21_V_per_m2": -3.29, "asymmetry": 0.02, "isotope": "181Ta", "quadrupole_coupling_size_MHz": 252, "highest_NQR_line_MHz": 54.1}, "W": {"Vzz_1e21_V_per_m2": -2.33, "asymmetry": 0.0}}}, "ground_state": {"method": "r²SCAN", "program": "dft", "energy_above_hull_meV_per_atom": 38, "magnetic_order": "none", "kind_of_order_is_decided_in_this_method": false}, "notes_on_the_results": {"notes": ["At Ta1, Ta2 and W, a coarser mesh of k-points may change the gradient by up to a quarter, or by 0.04 × 10²¹ V/m² where it is small.", "The remaining notes are on the crystal's structure and ground state.", "The magnetic order is undecided, since the lowest states are too close to rank with confidence."]}, "run_times": {"this_property": ["r²SCAN single point with electric field gradients (8 atoms, 3,087 k-points): 12 s on 16 vCPUs (AMD EPYC).", "r²SCAN single point with electric field gradients (8 atoms, 1,600 k-points): 25 s on 4 vCPUs (AMD EPYC).", "Together these used 4.9 vCPU-minutes."]}}